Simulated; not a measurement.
{"formula": "Cs3NaHg2F9", "space_group": "P-3m1", "property": "magnetic ground state among collinear orders", "method": {"name": "r²SCAN", "program": "dft", "known_error": "On oxides and halides that come out as metals without a U in our tests, it told rightly whether a magnet has a net moment or is an antiferromagnet in 25 of 44, and gave moments to 32 of 38 that have no magnetic order. Its competing phases and elements may have used any of our builds. Put on one zero, their energies agreed within 0.13 meV per atom in nine of ten, but about one magnetic run in fifty ended in another state."}, "notes": ["The moments are spins alone, and a site's is that within a sphere whose radius is about 0.4 of its atom's shortest bond.", "A label such as F1 counts that element's sites, in the structure's order.", "The values with spin–orbit coupling rest on a further run, with no atom moved and the spins started along c. All the others leave it out.", "Without a U, r²SCAN can turn an insulating oxide or halide with moments into a metal.", "r²SCAN can give a metal moments that are too large, or that the real one lacks, and can choose the wrong order."], "caution": "Some of these results are doubtful; see the notes after them.", "structure": {"cell": {"a": 6.373, "c": 7.812}, "sites": [["Cs", "1a", 0, 0, 0], ["Cs", "2d", "1/3", "2/3", 0.3445], ["Na", "1b", 0, 0, 0.5], ["Hg", "2d", "1/3", "2/3", 0.83], ["F", "3e", 0.5, 0, 0], ["F", "6i", 0.1675, 0.8325, 0.6739]], "relaxed_in": "r²SCAN", "starting_structure": "a calculated one from the Alexandria database"}, "values": {"magnetic_order": "ferromagnetic", "kind_of_order_is_decided_in_this_method": false, "net_moment_μB_per_formula_unit": 1.0, "magnetisation_T": 0.042, "site_moments_μB": {"Hg": 0.17, "F1": 0.11, "F2": 0.07}, "spin_polarisation_at_fermi_level_percent": -100, "whole_band_gap_of_the_insulating_spin_eV": 3.2, "with_spin_orbit": {"sizes_of_spin_moments_μB": {"Hg": 0.17}, "net_spin_moment_μB_per_formula_unit": 0.97}, "without_it_on_the_same_k_points": {"sizes_of_spin_moments_μB": {"Hg": 0.17}, "net_spin_moment_μB_per_formula_unit": 1.0}, "list_of_orders": [{"order": "parallel spins", "energy_meV_per_magnetic_atom": 0}, {"order": "spins opposed in all of the Hg–Hg pairs at 6.33 Å", "energy_meV_per_magnetic_atom": 0.8}, {"order": "no moments", "energy_meV_per_magnetic_atom": 40}]}, "ground_state": {"method": "r²SCAN", "program": "dft", "energy_above_hull_meV_per_atom": 0}, "notes_on_the_results": {"notes": ["By their coarse meshes of k-points, the list's energies can be several meV off.", "The polarisation is averaged over about 0.1 eV, and is negative since it favours the minority spin.", "The magnetic order is undecided, since the lowest states are too close to rank with confidence. One of them has opposed spins and no net moment, and the values are for another. The pairs that F bridges at over 140° are Hg–F–Hg at 4.54 Å (180°).", "This is the lowest state found from nine collinear starts. The list's distances and energies, per Hg, are from rougher runs with fewer k-points, on the structure relaxed from parallel spins. With the full k-points, and relaxed only where that promised a gain, the best other state lies 1.2 meV per Hg higher.", "The Hg ions lie on a symmetry axis and, by a rough count from the net moment, may have their d level partly filled, and no run started from a Jahn–Teller distortion that alternates from ion to ion. So r²SCAN could have missed a gap that needs such a distortion, or an order of the orbitals or charges.", "The ground state's Fermi level lies about 0.2 eV below a gap of about 2.8 eV, with 1 hole between them for every 15 atoms. It is a half-metal, with its gap in the majority spin."]}}